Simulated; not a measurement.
{"formula": "NiPt3Si4", "space_group": "P2_1/m", "property": "pair of antisites", "of": {"defect": "Ni and Pt on each other's sites", "charge": 0}, "method": {"name": "r²SCAN supercell, relaxed in a fixed cell", "program": "dft", "known_error": "It wasn't checked against measurement; in seven tests a larger cell changed it by up to 0.34 eV, and may change it by more where the two atoms aren't neighbours or leave their sites."}, "notes": ["Two nearby atoms of unlike elements, from among Ni, Pt and Si, were exchanged in a supercell of 96 atoms that repeats every 11.0 Å, and all atoms were relaxed in the fixed cell.", "An element's sites are numbered in the order in which the structure lists them.", "The values leave out spin–orbit coupling."], "structure": {"cell": {"a": 5.475, "b": 3.542, "c": 11.809, "beta": 90.08}, "sites": [["Ni", "2e", 0.002, 0.25, 0.3491], ["Pt", "2e", 0.5013, 0.25, 0.9006], ["Pt", "2e", 0.503, 0.25, 0.4035], ["Pt", "2e", 0.9995, 0.25, 0.841], ["Si", "2e", 0.306, 0.25, 0.7001], ["Si", "2e", 0.3152, 0.25, 0.217], ["Si", "2e", 0.82, 0.25, 0.0419], ["Si", "2e", 0.8422, 0.25, 0.5395]], "relaxed_in": "r²SCAN", "starting_structure": "an ordered model of a disordered alloy, made by putting other elements into a structure from the Materials Project or the Crystallography Open Database and relaxing it with the learned potential PET-OMat"}, "values": {"energy_to_exchange_two_nearby_atoms_eV": -0.07}, "ground_state": {"method": "r²SCAN", "program": "dft", "energy_above_hull_meV_per_atom": 5, "magnetic_order": "none"}, "notes_on_the_results": {"notes": ["The cheapest pair is Ni–Pt3 (2.86 Å), whose exchange takes −0.07 eV. Since that is below zero, the crystal is lower with some atoms exchanged than in this order.", "The mean distance to the atoms that were nearest to each site goes from 2.42 to 2.50 Å with Pt on Ni's site (6 Si, which end at 2.38 to 2.61 Å) and from 2.49 to 2.42 Å with Ni on Pt3's site (6 Si, which end at 2.31 to 2.59 Å).", "A learned potential (PET-OMat) gave DFT its first guesses, and found no other low minimum by pushing the atoms around this pair, leaving aside any in which it goes back. Also relaxed: Ni–Pt1 (4.40 Å), 0.07 eV higher; Ni–Pt1 (4.39 Å), 0.07 eV higher; Ni–Pt2 (2.81 Å), 0.15 eV higher. Further pairs were relaxed only with that potential, which puts Pt2–Si4 (2.45 Å), Ni–Si2 (2.32 Å), Pt3–Si1 (2.36 Å) and 17 more higher, though it can misrank them."]}, "run_times": {"this_property": ["The learned potential PET-OMat, relaxations of a supercell with an antisite pair (96 atoms, 24 defect positions): 65 s on 16 vCPUs (AMD EPYC).", "r²SCAN relaxation in a fixed cell, 5 runs (96 atoms, 12 k-points, 4 steps): 70 s to 1.7 min each on 16 vCPUs (AMD EPYC), summing to 7.4 min.", "r²SCAN single point, 13 runs: from 25 s (16 atoms, 648 k-points) to 7.9 min (96 atoms, 108 k-points) on 16 vCPUs (AMD EPYC), summing to 48 min.", "r²SCAN single point (16 atoms, 72 k-points): 17 s on 4 vCPUs (AMD EPYC).", "Together these used 15 vCPU-hours.", "Its runs, timed or not, include those on the perfect crystal."]}}